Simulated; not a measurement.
{"formula": "Sc5AlSn3", "space_group": "P6_3/mcm", "property": "relaxed structure and formation energy", "method": {"name": "r²SCAN", "program": "dft", "known_error": "On alloys and other crystals with few anions or none in our tests, it missed measured formation enthalpies by 0.05 eV per atom and volumes by 1.5% on average. Its competing phases and elements may have used any of our builds. Put on one zero, their energies agreed within 0.13 meV per atom in nine of ten, but about one magnetic run in fifty ended in another state."}, "notes": ["A learned potential took the relaxation's first steps, and DFT finished it. No distortion of lower symmetry was looked for, except any that an order of spins or orbitals brings, so the crystal may be unstable against one.", "The values with spin–orbit coupling rest on a further run, with no atom moved and the spins started along c. All the others leave it out.", "The hull is built from a list of measured and predicted phases of these elements, in the same method. Most of those were relaxed by a learned potential and then loosely by DFT, which in a few left the potential's cell as it was.", "In our tests the cohesive energies of 22 transition metals missed by 0.4 eV per atom on average, and a compound carries its elements' errors in proportion.", "The states at the Fermi level are averaged over about 0.1 eV.", "A label such as Sc1 counts that element's sites, in the structure's order.", "The formation energy is relative to hcp Sc (ferromagnetic in r²SCAN, unlike the real metal; the moments lower that metal by about 40 meV per Sc atom), fcc Al and grey Sn.", "Our list of phases has no other structure of this formula, so none was compared.", "r²SCAN puts grey tin, the reference for Sn, about 0.1 eV per atom too far below white tin, the metal (against the real difference in Mehl et al., arXiv:2010.07168). So a metal's formation energy can be about 0.1 eV too high for each Sn atom, as our fit to measured intermetallics also finds, with a wide scatter. That changes its energy above the hull only where elemental Sn is a competing phase."], "caution": "Some of these results are doubtful; see the notes after them.", "values": {"formation_energy_eV_per_atom": -0.659, "energy_above_hull_meV_per_atom": 52, "cohesive_energy_eV_per_atom": 4.38, "band_gap_eV": 0.0, "states_at_fermi_level_per_eV_per_atom": 0.86, "unenhanced_sommerfeld_coefficient_mJ_per_K2_per_mol_of_atoms": 2.02, "density_g_per_cm3": 5.08, "volume_Å3_per_atom": 22.06, "magnetic_order": "antiferromagnetic", "kind_of_order_is_decided_in_this_method": false, "net_moment_μB_per_formula_unit": 0.0, "formation_energy_with_spin_orbit_eV_per_atom": -0.66, "band_gap_with_spin_orbit_eV": 0.0, "states_at_fermi_level_with_spin_orbit_per_eV_per_atom": 0.85, "dimensions_of_bonding": 3, "is_polar": false, "nearest_neighbours_Å": {"Sc–Al": 2.79, "Sc–Sn": 2.95, "Sc–Sc": 3.05}, "neighbours": {"Sc1": "8 Sc (2 at 3.05 and 6 at 3.55 Å) and 6 Sn at 3.10 Å", "Sc2": "2 Al at 2.79 Å, 5 Sn (2 at 2.95, 1 at 3.02 and 2 at 3.20 Å) and 4 Sc at 3.55 Å", "Al": "6 Sc at 2.79 Å and 2 Al at 3.05 Å", "Sn": "9 Sc at 2.95 to 3.20 Å"}, "shortest_distances_of_other_pairs_Å": {"Al–Sn": 3.65, "Sn–Sn": 3.67}, "lowest_mixture_of_other_formulas": [{"formula": "Sc5Sn3", "space_group": "P6_3/mcm", "share_of_atoms": 0.533, "formation_energy_eV_per_atom": -0.753, "structure_is_from": "the Materials Project"}, {"formula": "Sc11Al2Sn8", "space_group": "I4/mmm", "share_of_atoms": 0.35, "formation_energy_eV_per_atom": -0.707, "structure_is_by_analogy": true}, {"formula": "ScAl2", "space_group": "Fd-3m", "share_of_atoms": 0.117, "formation_energy_eV_per_atom": -0.53, "structure_is_from": "the Materials Project"}], "energy_above_that_mixture_meV_per_atom": 52}, "structure": {"cell": {"a": 8.675, "c": 6.093}, "sites": [["Sc", "4d", "1/3", "2/3", 0], ["Sc", "6g", 0.2696, 0, 0.25], ["Al", "2b", 0, 0, 0], ["Sn", "6g", 0.6176, 0, 0.25]], "relaxed_in": "r²SCAN", "before_relaxation": {"source": "a calculated one from the Open Quantum Materials Database", "space_group": "P6_3/mcm", "cell": {"a": 8.684, "c": 6.062}, "sites": [["Sc", "4d", "1/3", "2/3", 0], ["Sc", "6g", 0.2699, 0, 0.25], ["Al", "2b", 0, 0, 0], ["Sn", "6g", 0.6175, 0, 0.25]]}}, "notes_on_the_results": {"notes": ["The magnetic order is undecided, since the lowest states are too close to rank with confidence. DFT often gives a metal weak moments that the real one lacks, so this one's may not be real."]}, "run_times": {"relaxation_and_ground_state": ["The learned potential PET-MAD, first guess at the structure, which DFT may not use (18 atoms): 12 s on 4 vCPUs (AMD EPYC).", "r²SCAN single point, 3 runs (18 atoms): from 18 s (175 k-points, light settings) to 30 s (36 k-points, spin-polarised) on 4 vCPUs (AMD EPYC), summing to 66 s.", "r²SCAN single point, 11 runs: from 13 s (18 atoms, 288 k-points) to 62 s (18 atoms, 175 k-points, spin-polarised, light settings) on 16 vCPUs (AMD EPYC), summing to 6.2 min.", "r²SCAN relaxation, 3 runs (18 atoms, spin-polarised): from 38 s (150 k-points, 5 steps) to 61 s (288 k-points, 3 steps) on 16 vCPUs (AMD EPYC), summing to 2.4 min.", "r²SCAN single point with band energies (18 atoms, 288 k-points, bands at 78 k-points, spin-polarised): 78 s on 16 vCPUs (AMD EPYC).", "r²SCAN single point with density of states (18 atoms, 80 k-points, 640-point k-mesh for the density of states, spin-polarised): 30 s on 16 vCPUs (AMD EPYC).", "r²SCAN+SOC single point with density of states (18 atoms, 80 k-points, 640-point k-mesh for the density of states): 2.1 min on 16 vCPUs (AMD EPYC).", "Together these used 3.4 vCPU-hours."]}}